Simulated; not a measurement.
{"formula": "YGe3", "space_group": "Cmcm", "property": "electric field gradients and quadrupole couplings", "method": {"name": "r²SCAN", "program": "dft", "known_error": "In our tests on 74 crystals, 83 quadrupole couplings of various elements lay typically 10% from the measured ones, and within 25% four times in five, though small ones can be far off."}, "notes": ["The gradients are for atoms at rest. Vzz is the tensor's principal value of largest size. A coupling is the size of eQVzz/h, for the isotope's tabulated quadrupole moment Q (Stone, IAEA, INDC(NDS)-0833, 2021). A site's number counts its element's sites in the structure's order."], "caution": "Some of these results are doubtful; see the notes after them.", "values": {"sites": {"Y": {"Vzz_1e21_V_per_m2": -2.55, "asymmetry": 0.09}, "Ge1": {"Vzz_1e21_V_per_m2": -8.58, "asymmetry": 0.32, "Vzz_axis": "along a", "isotope": "73Ge", "quadrupole_coupling_size_MHz": 40.7, "highest_NQR_line_MHz": 6.72}, "Ge2": {"Vzz_1e21_V_per_m2": -10.5, "asymmetry": 0.55, "Vzz_axis": "along b (towards a neighbouring Ge)", "isotope": "73Ge", "quadrupole_coupling_size_MHz": 49.7, "highest_NQR_line_MHz": 8.07}, "Ge3": {"Vzz_1e21_V_per_m2": -9.86, "asymmetry": 0.64, "Vzz_axis": "along b (towards a neighbouring Ge)", "isotope": "73Ge", "quadrupole_coupling_size_MHz": 46.7, "highest_NQR_line_MHz": 7.52}}}, "structure": {"cell": {"a": 4.022, "b": 21.1, "c": 3.899}, "sites": [["Y", "4c", 0, 0.0839, 0.25], ["Ge", "4c", 0, 0.4623, 0.25], ["Ge", "4c", 0, 0.6905, 0.25], ["Ge", "4c", 0, 0.8075, 0.25]], "relaxed_in": "r²SCAN", "starting_structure": "a calculated one from the Materials Project"}, "ground_state": {"method": "r²SCAN", "program": "dft", "energy_above_hull_meV_per_atom": 43, "magnetic_order": "none"}, "notes_on_the_results": {"notes": ["By Löwdin's projections, Ge1's p orbital along the axis of Vzz holds 1.12 electrons, and the two across it 0.90 each on average; Ge2's p orbital along the axis of Vzz holds 0.97 electrons, and the two across it 0.83 each on average; Ge3's p orbital along the axis of Vzz holds 0.96 electrons, and the two across it 0.83 each on average. These counts move charge from anions to cations, so they compare only between sites with like neighbours, and to about 0.03 electron. They can explain a change of tens of percent in a gradient, but no smaller one.", "At Y, a coarser mesh of k-points may change the gradient by up to a quarter, or by 0.04 × 10²¹ V/m² where it is small."]}, "run_times": {"this_property": ["r²SCAN single point with electric field gradients, 2 runs (8 atoms): 6 s (1,152 k-points) and 16 s (2,520 k-points) on 16 vCPUs.", "r²SCAN single point (8 atoms, 528 k-points): 21 s on 4 vCPUs (AMD EPYC).", "Together these used 7.3 vCPU-minutes."]}}